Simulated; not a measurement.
{"formula": "SrScAsO", "space_group": "Pmc2_1", "property": "band gap", "method": {"name": "HSE06, without phonons or spin–orbit coupling, but for the values that name the coupling", "program": "dft", "known_error": "In our tests on 150 semiconductors to which it gave 1 to 4 eV, HSE06 missed the measured gap by 0.3 eV on average, and was up to about 1 eV too narrow in ionic ones."}, "notes": ["Coordinates of k are in the reciprocal axes of the conventional cell."], "structure": {"cell": {"a": 4.547, "b": 6.989, "c": 6.239}, "sites": [["Sr", "2a", 0, 0.2118, 0], ["Sc", "2b", 0.5, 0.3942, 0.3922], ["As", "2a", 0, 0.238, 0.5073], ["O", "2b", 0.5, 0.3673, 0.0684]], "relaxed_in": "r²SCAN", "starting_structure": "a calculated one from the Open Quantum Materials Database"}, "values": {"band_gap_eV": 2.2, "gap_type": "indirect", "valence_top_at": "zone-boundary point k = (0.5, 0, 0)", "conduction_bottom_at": "zone-boundary point k = (0.5, 0.5, 0)", "least_direct_gap_eV": 2.27, "least_direct_gap_at": "zone-boundary point k = (0.5, 0, 0)", "band_gap_with_spin_orbit_eV": 2.17}, "ground_state": {"method": "r²SCAN", "program": "dft", "energy_above_hull_meV_per_atom": 126, "band_gap_eV": 1.74, "magnetic_order": "none"}, "notes_on_the_results": {"notes": ["The gap with spin–orbit coupling is HSE06's, less the 0.03 eV that the coupling takes from the gap in r²SCAN on this structure."]}, "run_times": {"this_property": ["HSE06 single point with band energies (8 atoms, 54 k-points, bands at 2 k-points): 12 s on 16 vCPUs (AMD EPYC).", "r²SCAN+SOC single point with band energies (8 atoms, 48 k-points, with a search for the band edges over many further k-points): 30 s on 16 vCPUs (AMD EPYC).", "Together these used 11 vCPU-minutes.", "Of these, the runs added for a study of the band edges with spin–orbit coupling (methods run: r²SCAN+SOC) used 8.0 vCPU-minutes.", "A calculation may also rest on runs that weren't added for it."]}}